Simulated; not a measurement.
{"material": "amorphous SiO₂/largely crystalline HfO₂ with an oxide layer of 50% B and 50% Ce", "family": "dipole layers between amorphous silica and largely crystalline hafnia", "design": {"dopant": "B", "codopant": "Ce", "share": 50}, "added_cations_1e14_per_cm2": {"B": 3.63, "Ce": 3.63}, "method": "Learned potentials made this structure. NEP89 quenched the two films, and PET-MAD relaxed them, and then, with every mass set to 25 u, melted the middle of the stack at 5000 K, held it at 3200 K for 4.5 ps, cooled it to 1400 K in 9 ps and then to 100 K, and relaxed it. r²SCAN at 500 eV (PAW, Γ point, dipole correction) then relaxed it for up to 12 steps, towards 0.12 eV/Å. Atoms tagged 0 stayed where the potentials put them, and those tagged 2 moved as one body. The undoped stacks' and crystalline oxides' values were calculated beforehand in the DFT code, with the same PAW files. A threshold shift is the vacuum step of a blank, which is the same stack with a layer of HfO₂, less this stack's.", "check_against_measurements": "This method missed its check: for six elements, differences between mean shifts were 0.32 V off, where 0.25 was allowed and predicting no change gives 0.44. That supports a large change's direction, and not its size. The other quantities are unchecked. No measured shift was compared for B. No measured shift was compared for Ce.", "limits": "There is no silicon channel, gate metal or fixed charge, and the layer was put at the interface by hand. The potentials have no explicit long-range electrostatics. PET-MAD's energies favour large dipoles more than r²SCAN's do, so it probably exaggerates differences between layers. The slab's free faces can set its gap. The melt's height is fixed by an assumed volume for each oxide, which the added thickness mostly repeats.", "note": "This is one small glass. Its step scatters from glass to glass by 0.6 to 1.2 V, depending on the layer, so only the mean of many is a prediction. A state's shares are as the DFT code divides it among the atoms, and another division would give other shares.", "zero_of_the_shifts": "The blank only adds HfO₂ to HfO₂, which should shift nothing, yet its vacuum step lies 0.26 ± 0.05 V from that of the stack with no layer, for an unknown cause. So the zero of these shifts is unsure by about that much, and those from the blank were mostly more negative than the measured ones.", "threshold_shift_of_all_cells_V": {"mean": -0.518, "standard_error": 0.064, "cells": 124, "mean_from_the_stack_with_no_layer": -0.257}, "r2SCAN": {"vacuum_step_hafnia_less_silica_eV": -1.32, "slab_gap_eV": 1.41, "highest_filled_state_shares": {"O": 0.93, "Si": 0.0, "Hf": 0.04, "Ce": 0.04, "B": 0.0}, "lowest_empty_state_shares": {"O": 0.03, "Si": 0.0, "Hf": 0.0, "Ce": 0.96, "B": 0.0}, "threshold_shift_V": 0.404, "largest_force_left_eV_per_angstrom": 0.17, "dopants": {"B": {"effective_coordination_number": 2.91, "oxygen_bond_angstrom": 1.374, "share_of_its_oxygens_on_Si": 0.18, "share_of_its_oxygens_on_Hf": 0.55}, "Ce": {"effective_coordination_number": 4.46, "oxygen_bond_angstrom": 2.185, "share_of_its_oxygens_on_Si": 0.15, "share_of_its_oxygens_on_Hf": 0.46}}, "Si_O_Si_bridges": 44, "oxygens_on_one_Si": 8, "O_O_bonds": 0}, "structure_from_the_learned_potentials": {"cell_angstrom": [10.5, 10.5, 30.0], "elements": "O O O O O O O O O O Si O O Si O Si O Si Si Si O O Si O Si Si O O O O O O O O O Si Si Si Si O O O O Si Si Si Si O O O O O O Si O Si Si Si O Si Si O O O Si O O O O O O O O O Hf O O Hf O O O O Hf Hf O Hf Hf O O O O O O O Hf Hf Hf O O O Hf O O O O Hf O O O O O Hf Hf O O O O Hf O O O Hf Hf O O Hf Hf O O O Hf O Hf O O Hf Hf O Hf O Hf O O O O O O O Ce Ce O O O O O O O Ce B B O O B Ce B O", "tags": "1111110101100110011011001100011111101000000011001010110101000101010000002122121222221111211211111221122111122212122222112121221122222111112122111111111111111111111111", "positions_angstrom": [[9.871, 8.396, 13.167], [5.589, 6.768, 13.952], [9.93, 10.223, 11.339], [1.616, 0.427, 10.043], [1.826, 4.533, 12.34], [10.114, 3.46, 13.632], [4.453, 9.65, 7.186], [0.773, 2.205, 11.732], [8.537, 1.467, 6.737], [8.9, 6.687, 11.397], [2.347, 5.988, 11.809], [7.376, 3.233, 5.424], [0.946, 4.693, 7.426], [3.997, 2.292, 12.903], [5.778, 10.354, 10.853], [6.876, 3.673, 9.348], [5.668, 2.308, 6.949], [5.759, 10.295, 12.458], [1.888, 1.938, 10.594], [7.638, 4.477, 6.465], [7.504, 4.705, 10.39], [6.94, 2.124, 9.884], [7.037, 1.801, 6.209], [3.736, 7.984, 9.245], [0.411, 3.678, 12.258], [0.084, 10.335, 9.89], [4.227, 7.091, 6.838], [0.634, 2.072, 7.018], [2.06, 8.692, 7.319], [1.326, 10.114, 13.31], [0.964, 6.839, 11.697], [3.338, 5.816, 10.488], [7.215, 9.99, 13.039], [9.993, 4.359, 11.117], [9.941, 5.956, 13.806], [10.15, 5.696, 7.45], [9.168, 4.595, 14.346], [1.544, 3.213, 7.755], [5.978, 0.838, 9.596], [6.539, 0.26, 5.832], [0.088, 8.867, 9.152], [5.784, 6.479, 8.815], [7.687, 3.846, 7.963], [4.573, 2.698, 8.075], [4.772, 7.451, 12.782], [4.582, 6.788, 9.934], [0.469, 8.68, 7.57], [9.09, 5.178, 6.325], [5.367, 7.211, 11.287], [5.279, 3.87, 8.99], [4.692, 9.11, 12.971], [10.352, 9.984, 6.794], [3.292, 2.159, 11.42], [10.274, 9.939, 12.901], [9.738, 0.863, 8.924], [10.044, 6.95, 12.531], [5.798, 6.813, 7.207], [8.978, 5.398, 10.43], [4.536, 1.378, 9.031], [9.944, 0.983, 7.324], [3.575, 8.362, 7.656], [7.661, 4.666, 13.757], [6.461, 5.6, 6.378], [3.242, 6.879, 12.852], [6.073, 9.755, 7.049], [5.245, 1.224, 12.955], [9.519, 5.755, 8.943], [6.605, 8.215, 6.897], [3.15, 3.108, 7.414], [6.627, 10.364, 8.465], [1.504, 2.949, 9.343], [10.481, 7.232, 7.053], [4.608, 1.421, 22.758], [0.488, 7.975, 17.65], [1.106, 8.142, 24.148], [1.104, 9.396, 22.565], [0.919, 5.406, 18.74], [6.355, 5.558, 23.048], [2.857, 4.858, 20.924], [1.108, 6.67, 22.76], [6.354, 4.183, 24.518], [8.102, 9.398, 22.565], [9.856, 5.559, 23.048], [4.608, 2.89, 24.15], [1.03, 10.075, 16.478], [1.0, 4.222, 20.377], [9.853, 1.434, 19.342], [9.831, 5.458, 20.87], [8.105, 6.673, 22.758], [6.36, 8.105, 20.169], [6.062, 3.764, 18.635], [1.109, 4.145, 22.568], [2.997, 7.956, 15.827], [6.307, 0.066, 20.949], [7.579, 3.866, 17.213], [1.144, 8.939, 20.576], [4.833, 4.32, 20.294], [2.858, 1.743, 24.575], [2.855, 4.184, 24.526], [8.159, 2.477, 18.798], [8.03, 4.097, 20.42], [9.851, 1.744, 24.575], [2.858, 6.994, 24.576], [6.373, 3.177, 15.665], [6.752, 5.649, 16.489], [9.801, 6.574, 18.717], [9.772, 8.05, 20.141], [6.355, 9.434, 24.523], [8.106, 1.426, 22.749], [4.606, 6.673, 22.756], [2.722, 10.492, 20.923], [9.853, 0.308, 23.049], [2.88, 1.048, 19.201], [6.354, 6.992, 24.575], [9.856, 6.994, 24.574], [4.612, 9.397, 22.563], [4.603, 4.146, 22.567], [2.855, 0.308, 23.048], [4.687, 3.71, 13.29], [9.748, 2.95, 20.645], [1.105, 1.421, 22.765], [4.614, 8.969, 20.499], [4.607, 8.142, 24.148], [1.356, 2.288, 19.628], [2.856, 9.435, 24.517], [8.106, 2.892, 24.144], [5.846, 4.851, 14.505], [5.946, 1.338, 17.428], [8.106, 4.15, 22.562], [6.36, 1.741, 24.572], [8.105, 8.143, 24.149], [9.854, 4.186, 24.519], [6.358, 0.306, 23.047], [8.003, 7.432, 17.652], [6.503, 2.83, 20.945], [7.977, 9.196, 20.446], [6.288, 1.578, 19.44], [5.67, 7.621, 17.113], [1.106, 2.894, 24.152], [9.897, 0.04, 20.874], [2.857, 5.556, 23.052], [9.851, 9.435, 24.52], [2.832, 7.977, 20.314], [4.246, 5.706, 18.859], [9.112, 4.296, 15.927], [4.114, 4.602, 15.921], [1.15, 9.981, 18.798], [9.281, 0.255, 13.889], [4.44, 2.3, 16.055], [6.334, 9.743, 17.027], [4.248, 2.334, 19.681], [8.484, 5.062, 18.649], [7.562, 10.122, 15.389], [3.147, 1.776, 14.214], [4.591, 10.456, 15.743], [10.477, 1.518, 17.401], [4.526, 10.167, 18.912], [2.849, 9.731, 14.738], [6.869, 6.878, 17.126], [1.09, 0.944, 16.97], [6.417, 5.398, 20.952], [7.932, 10.466, 18.918], [8.014, 10.302, 14.127], [3.561, 6.338, 17.147], [0.85, 9.244, 17.598], [2.396, 1.404, 17.155]]}, "structure_after_r2SCAN": {"cell_angstrom": [10.5, 10.5, 30.0], "elements": "O O O O O O O O O O Si O O Si O Si O Si Si Si O O Si O Si Si O O O O O O O O O Si Si Si Si O O O O Si Si Si Si O O O O O O Si O Si Si Si O Si Si O O O Si O O O O O O O O O Hf O O Hf O O O O Hf Hf O Hf Hf O O O O O O O Hf Hf Hf O O O Hf O O O O Hf O O O O O Hf Hf O O O O Hf O O O Hf Hf O O Hf Hf O O O Hf O Hf O O Hf Hf O Hf O Hf O O O O O O O Ce Ce O O O O O O O Ce B B O O B Ce B O", "tags": "1111110101100110011011001100011111101000000011001010110101000101010000002122121222221111211211111221122111122212122222112121221122222111112122111111111111111111111111", "positions_angstrom": [[9.932, 8.479, 13.116], [5.522, 6.922, 13.958], [9.878, 10.273, 11.294], [1.607, 0.425, 10.049], [1.859, 4.59, 12.319], [10.195, 3.556, 13.674], [4.453, 9.65, 7.186], [0.795, 2.242, 11.747], [8.537, 1.467, 6.737], [8.922, 6.73, 11.375], [2.359, 6.038, 11.759], [7.376, 3.233, 5.424], [0.946, 4.693, 7.426], [4.048, 2.466, 12.734], [5.789, 10.367, 10.857], [6.876, 3.673, 9.348], [5.668, 2.308, 6.949], [5.757, 10.387, 12.456], [1.87, 1.944, 10.578], [7.638, 4.477, 6.465], [7.511, 4.713, 10.387], [6.941, 2.124, 9.886], [7.037, 1.801, 6.209], [3.736, 7.984, 9.245], [0.453, 3.724, 12.264], [0.081, 10.337, 9.87], [4.227, 7.091, 6.838], [0.634, 2.072, 7.018], [2.06, 8.692, 7.319], [1.347, 10.262, 13.18], [0.992, 6.898, 11.582], [3.378, 5.819, 10.479], [7.212, 10.115, 13.058], [10.004, 4.386, 11.138], [10.086, 6.068, 13.751], [10.15, 5.696, 7.45], [9.249, 4.753, 14.275], [1.544, 3.213, 7.755], [5.978, 0.838, 9.596], [6.539, 0.26, 5.832], [0.088, 8.867, 9.152], [5.784, 6.479, 8.815], [7.687, 3.846, 7.963], [4.573, 2.698, 8.075], [4.709, 7.586, 12.76], [4.6, 6.807, 9.933], [0.469, 8.68, 7.57], [9.09, 5.178, 6.325], [5.352, 7.293, 11.293], [5.279, 3.87, 8.99], [4.668, 9.232, 12.971], [10.352, 9.984, 6.794], [3.306, 2.198, 11.31], [10.289, 10.025, 12.835], [9.738, 0.863, 8.924], [10.104, 7.04, 12.457], [5.798, 6.813, 7.207], [8.984, 5.414, 10.435], [4.536, 1.378, 9.031], [9.944, 0.983, 7.324], [3.575, 8.362, 7.656], [7.81, 4.84, 13.522], [6.461, 5.6, 6.378], [3.214, 6.958, 12.809], [6.073, 9.755, 7.049], [5.201, 1.31, 12.917], [9.519, 5.755, 8.943], [6.605, 8.215, 6.897], [3.15, 3.108, 7.414], [6.627, 10.364, 8.465], [1.504, 2.949, 9.343], [10.481, 7.232, 7.053], [4.436, 1.976, 22.59], [0.398, 8.43, 17.619], [0.933, 8.697, 23.98], [0.931, 9.951, 22.397], [0.648, 5.75, 18.556], [6.182, 6.112, 22.879], [2.694, 5.405, 20.712], [0.936, 7.225, 22.592], [6.182, 4.738, 24.35], [7.929, 9.953, 22.397], [9.683, 6.114, 22.88], [4.435, 3.445, 23.981], [0.928, 10.473, 16.342], [0.837, 4.701, 20.217], [9.677, 1.935, 19.182], [9.66, 5.981, 20.706], [7.932, 7.228, 22.59], [6.212, 8.698, 19.876], [5.778, 4.236, 18.327], [0.936, 4.699, 22.4], [3.029, 8.352, 15.62], [6.166, 0.604, 20.791], [7.437, 4.246, 17.086], [0.988, 9.428, 20.427], [4.638, 4.914, 20.031], [2.685, 2.298, 24.407], [2.682, 4.738, 24.358], [7.954, 2.965, 18.713], [7.883, 4.612, 20.295], [9.678, 2.299, 24.407], [2.685, 7.549, 24.408], [6.367, 3.505, 15.442], [6.658, 6.049, 16.306], [9.649, 7.011, 18.592], [9.602, 8.555, 20.011], [6.182, 9.989, 24.355], [7.933, 1.981, 22.581], [4.433, 7.227, 22.588], [2.57, 11.028, 20.765], [9.68, 0.863, 22.88], [2.683, 1.555, 19.046], [6.182, 7.546, 24.406], [9.683, 7.549, 24.406], [4.439, 9.952, 22.395], [4.43, 4.7, 22.399], [2.682, 0.863, 22.88], [4.847, 3.871, 12.844], [9.587, 3.444, 20.503], [0.932, 1.976, 22.597], [4.464, 9.528, 20.342], [4.434, 8.697, 23.979], [1.178, 2.792, 19.442], [2.683, 9.99, 24.348], [7.933, 3.447, 23.976], [5.951, 4.946, 14.104], [5.977, 1.856, 17.285], [7.933, 4.705, 22.394], [6.188, 2.296, 24.404], [7.932, 8.697, 23.981], [9.681, 4.74, 24.351], [6.185, 0.86, 22.879], [8.101, 7.814, 17.314], [6.28, 3.412, 20.74], [7.861, 9.704, 20.311], [6.033, 2.102, 19.32], [5.818, 8.134, 16.781], [0.933, 3.448, 23.984], [9.734, 0.564, 20.711], [2.684, 6.11, 22.884], [9.678, 9.99, 24.352], [2.71, 8.518, 20.238], [4.083, 6.247, 18.532], [9.037, 4.577, 15.855], [4.157, 4.814, 15.476], [1.041, 10.475, 18.664], [9.329, 0.386, 13.811], [4.364, 2.699, 15.992], [6.366, 10.26, 16.977], [4.034, 2.885, 19.466], [8.262, 5.529, 18.51], [7.559, 10.676, 15.336], [3.169, 2.17, 14.083], [4.566, 10.916, 15.722], [10.324, 1.918, 17.232], [4.416, 10.772, 18.767], [2.849, 10.155, 14.675], [6.956, 7.303, 16.813], [0.946, 1.353, 16.803], [6.229, 5.944, 20.749], [7.857, 10.932, 18.753], [8.031, 10.573, 14.077], [4.024, 6.686, 16.598], [0.752, 9.687, 17.494], [2.249, 1.839, 16.962]]}, "run_times": ["melt and quench of 2 cells with the learned potential PET-MAD, 64 runs (166 atoms): 3,548 to 6,232 s each on 4 vCPUs (AMD EPYC, Intel Xeon).", "r²SCAN relaxation, 127 runs (166 atoms): 503 to 9,206 s each on 16 vCPUs (AMD EPYC, Intel Xeon).", "HSE06 single point, 4 runs (166 atoms): 653 to 1,732 s each on 16 vCPUs (AMD EPYC, Intel Xeon)."]}